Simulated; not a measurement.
{"formula": "CaZn2As2", "space_group": "P-3m1", "property": "pair of antisites", "of": {"defect": "Ca and Zn on each other's sites", "charge": 0}, "method": {"name": "r²SCAN supercell, relaxed in a fixed cell", "program": "dft", "known_error": "It wasn't checked against measurement; in our tests larger cells changed it by up to 0.52 eV, and may change it by more where the two atoms aren't neighbours or leave their sites."}, "notes": ["Two nearby atoms of unlike elements, from among As, Ca and Zn, were exchanged in a supercell of 60 atoms that repeats every 10.8 Å, and all atoms were relaxed in the fixed cell.", "Only the neutral defect was calculated, though in a crystal with a gap a charged one may cost less."], "values": {"energy_to_exchange_two_nearby_atoms_eV": 2.69}, "structure": {"cell": {"a": 4.146, "c": 6.99}, "sites": [["Ca", "1a", 0, 0, 0], ["Zn", "2d", "1/3", "2/3", 0.3691], ["As", "2d", "1/3", "2/3", 0.7404]], "relaxed_in": "r²SCAN", "starting_structure": "a measured one from the Crystallography Open Database"}, "ground_state": {"method": "r²SCAN", "program": "dft", "energy_above_hull_meV_per_atom": 0, "magnetic_order": "none"}, "notes_on_the_results": {"notes": ["The cheapest pair is Ca–Zn (3.52 Å), whose exchange takes 2.69 eV.", "The mean distance to the atoms that were nearest to each site goes from 3.00 to 3.18 Å with Zn on Ca's site (6 As, which end at 2.47 to 4.04 Å) and from 2.53 to 2.73 Å with Ca on Zn's site (4 As). Those atoms are each site's nearest before the swap, and needn't be so afterwards. The distances that shorten by 0.4 Å or more, to under 3.6 Å, are 3 As–Zn from 3.00 to 2.49 Å, 2 Ca–Zn from 4.15 to 3.30 Å and 1 Zn–Zn from 3.52 to 2.75 Å. One Zn atom moves by 1.2 Å.", "The crystal's gap in r²SCAN is 0.87 eV, and the swap leaves no level deep in it, and no free electrons or holes.", "One Ca lies 6.8 Å away, about as far as the supercell reaches, yet its bond to one Zn, which is 4.1 Å from the defect, goes from 3.52 to 3.39 Å. So the distortion may be that of the defect and its copies together, and a lone one's may differ. A learned potential (PET-OMat) gave DFT its first guesses. It also pushed the atoms around this pair to look for other minima, and the lowest that it reached in that way led DFT to a higher form. Also relaxed: Ca–Zn (3.52 Å) from a pushed guess, 0.02 eV higher; As–Zn (2.51 Å), 1.38 eV higher. Further pairs were relaxed only with that potential, which puts As–Zn (2.60 Å) and As–Ca (3.00 Å) higher, though it can misrank them.", "The remaining notes are on the crystal's structure and ground state.", "At its size, the gap in r²SCAN is typically 20 to 40% too narrow, by our tests, and can be under half the real one."]}, "run_times": {"this_property": ["The learned potential PET-OMat, relaxations of a supercell with an antisite pair (60 atoms, 4 defect positions): 59 s on 16 vCPUs (Intel Xeon).", "r²SCAN relaxation in a fixed cell, 3 runs (60 atoms, 3×3×3 k-mesh): from 2.5 min (5 steps) to 8.1 min (7 steps) on 16 vCPUs (Intel Xeon), summing to 13 min.", "r²SCAN relaxation in a fixed cell (60 atoms, 3×3×3 k-mesh, 4 steps): 6 s on one H100 GPU.", "r²SCAN single point, 8 runs (60 atoms): from 6 s (50 k-points) to 7 s (3×3×3 k-mesh, spin-polarised) on one H100 GPU, summing to 54 s.", "r²SCAN single point, 2 runs (5 atoms): 5 s (324 k-points) and 7 s (600 k-points) on 4 vCPUs (Intel Xeon 6975P-C).", "Together these used 3.8 vCPU-hours and 60 s of an H100.", "Its runs, timed or not, include those on the perfect crystal."]}}